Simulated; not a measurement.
{"formula": "Cr3Si4", "space_group": "I4/mmm", "property": "electric field gradients and quadrupole couplings", "method": {"name": "r²SCAN", "program": "dft", "known_error": "In our tests on 74 crystals, 83 quadrupole couplings of various elements lay typically 10% from the measured ones, and within 25% four times in five, though small ones can be far off."}, "notes": ["The gradients are for atoms at rest. Vzz is the tensor's principal value of largest size. A coupling is the size of eQVzz/h, for the isotope's tabulated quadrupole moment Q (Stone, IAEA, INDC(NDS)-0833, 2021). A site's number counts its element's sites in the structure's order.", "The remaining notes are on the crystal's structure and ground state.", "r²SCAN puts the magnetic metals Cr, Fe and Co too low in energy beside many of their compounds, so one that has been made can seem unstable, most of all where that element is among its competing phases."], "caution": "Some of these results are doubtful; see the notes after them.", "values": {"sites": {"Cr1": {"Vzz_1e21_V_per_m2": -3.61, "asymmetry": 0.0, "Vzz_axis": "along c (towards a neighbouring Si)", "isotope": "53Cr", "quadrupole_coupling_size_MHz": 13.1, "highest_NQR_line_MHz": 6.55}, "Cr2": {"Vzz_1e21_V_per_m2": -2.14, "asymmetry": 0.0, "Vzz_axis": "along c (towards a neighbouring Si)", "isotope": "53Cr", "quadrupole_coupling_size_MHz": 7.77, "highest_NQR_line_MHz": 3.88}, "Si1": {"Vzz_1e21_V_per_m2": -2.33, "asymmetry": 0.0}, "Si2": {"Vzz_1e21_V_per_m2": -1.77, "asymmetry": 0.0}}}, "structure": {"cell": {"a": 3.023, "c": 17.748}, "sites": [["Cr", "2a", 0, 0, 0], ["Cr", "4e", 0, 0, 0.2906], ["Si", "4e", 0, 0, 0.1448], ["Si", "4e", 0, 0, 0.4312]], "relaxed_in": "r²SCAN", "starting_structure": "a calculated one from the Alexandria database"}, "ground_state": {"method": "r²SCAN", "program": "dft", "energy_above_hull_meV_per_atom": 64, "magnetic_order": "none"}, "notes_on_the_results": {"notes": ["By Löwdin's projections, Cr1's d orbitals hold 5.63 electrons, and dxy + dx²−y² − (dxz + dyz)/2 − dz² is −0.11, with z along the axis of Vzz; Cr2's d orbitals hold 5.41 electrons, and dxy + dx²−y² − (dxz + dyz)/2 − dz² is −0.11, with z along the axis of Vzz. These counts move charge from anions to cations, so they compare only between sites with like neighbours, and to about 0.03 electron. A positive imbalance makes Vzz more positive, but uneven p orbitals, which aren't counted, often outweigh it.", "At Si1 and Si2, a coarser mesh of k-points may change the gradient by up to a quarter, or by 0.04 × 10²¹ V/m² where it is small."]}, "run_times": {"this_property": ["r²SCAN single point with electric field gradients (7 atoms, 5,400 k-points): 9 s on 16 vCPUs (AMD EPYC).", "r²SCAN single point with electric field gradients (7 atoms, 2,304 k-points): 14 s on 4 vCPUs (AMD EPYC).", "r²SCAN single point (7 atoms, 1,024 k-points): 14 s on 4 vCPUs (AMD EPYC).", "Together these used 4.3 vCPU-minutes."]}}